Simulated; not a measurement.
{"formula": "Cu2Sn", "space_group": "Fd-3m", "property": "Bader charges", "method": {"name": "r²SCAN, with Bader's analysis of the density", "program": "our DFT code", "known_error": "In our tests on over 100 crystals, our DFT code's and VASP's mean charges of an element differed by 0.01 e in the median, and by about 0.3 e at most, in perchlorates, where our DFT code's match a calculation with all the electrons."}, "notes": ["A Bader charge is not an oxidation state: in a salt it's usually smaller, and in an alloy it also counts how the atoms share the space.", "Our own script averages the atoms' charges, and gives any maximum of the density on a bond between two like atoms of a non-metal or metalloid to those atoms.", "Electrons between the atoms, as in an electride, count as an atom's unless the density has a maximum there.", "The values leave out spin–orbit coupling.", "The remaining notes are on the crystal's structure and ground state.", "r²SCAN puts grey tin, the reference for Sn, about 0.1 eV per atom too far below white tin, the metal (against the real difference in Mehl et al., arXiv:2010.07168). So a metal's formation energy can be about 0.1 eV too high for each Sn atom, as our fit to measured intermetallics also finds, with a wide scatter. That changes its energy above the hull only where elemental Sn is a competing phase."], "caution": "The crystal's structure or ground state is in some doubt; see the notes after the results.", "structure": {"origin_choice": 2, "cell": {"a": 7.168}, "sites": [["Cu", "16c", 0, 0, 0], ["Sn", "8b", 0.375, 0.375, 0.375]], "relaxed_in": "r²SCAN", "starting_structure": "a calculated one from the Open Quantum Materials Database"}, "values": {"mean_charges_e": {"Cu": -0.12, "Sn": 0.25}, "mean_basin_volumes_Å3": {"Cu": 13.1, "Sn": 19.9}}, "ground_state": {"method": "r²SCAN", "program": "our DFT code", "energy_above_hull_meV_per_atom": 109, "magnetic_order": "none"}, "notes_on_the_results": {"notes": ["The remaining notes are on the crystal's structure and ground state.", "Another structure of this formula, one from Alexandria in space group P4/nmm, lies 69 meV per atom below the crystal."]}, "run_times": {"this_property": ["Our DFT code, r²SCAN single point with Bader charges (6 atoms, 1,024 k-points): 14 s on 4 vCPUs (Intel Xeon)."]}}